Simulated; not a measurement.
{"formula": "Hf4Zr2In3C3", "space_group": "C2/c", "property": "relaxed structure and formation energy", "method": {"name": "r²SCAN", "program": "dft", "known_error": "On alloys and other crystals with few anions or none in our tests, it missed measured formation enthalpies by 0.05 eV per atom and volumes by 1.5% on average. Its competing phases and elements may have used any of our builds. Put on one zero, their energies agreed within 0.13 meV per atom in nine of ten, but about one magnetic run in fifty ended in another state."}, "notes": ["A learned potential took the relaxation's first steps, and DFT finished it. No distortion of lower symmetry was looked for, except any that an order of spins or orbitals brings, so the crystal may be unstable against one.", "The values with spin–orbit coupling rest on a further run, with no atom moved. All the others leave it out.", "The hull is built from a list of measured and predicted phases of these elements, in the same method. Most of those were relaxed by a learned potential and then loosely by DFT, which in a few left the potential's cell as it was.", "In our tests the cohesive energies of 22 transition metals missed by 0.4 eV per atom on average, and a compound carries its elements' errors in proportion.", "The states at the Fermi level are averaged over about 0.1 eV.", "A label such as Hf1 counts that element's sites, in the structure's order.", "Our list of phases has no other structure of this formula, so none was compared."], "values": {"formation_energy_eV_per_atom": -0.825, "energy_above_hull_meV_per_atom": 0, "cohesive_energy_eV_per_atom": 6.4, "band_gap_eV": 0.0, "states_at_fermi_level_per_eV_per_atom": 0.24, "unenhanced_sommerfeld_coefficient_mJ_per_K2_per_mol_of_atoms": 0.56, "density_g_per_cm3": 9.9, "volume_Å3_per_atom": 17.85, "magnetic_order": "none", "formation_energy_with_spin_orbit_eV_per_atom": -0.827, "band_gap_with_spin_orbit_eV": 0.0, "states_at_fermi_level_with_spin_orbit_per_eV_per_atom": 0.24, "dimensions_of_bonding": 3, "is_polar": false, "nearest_neighbours_Å": {"Hf–C": 2.26, "Zr–C": 2.3, "Hf–In": 3.15}, "neighbours": {"Hf1 and Hf2": "3 C at 2.26 to 2.27 Å, 5 Hf at 3.10 to 3.34 Å, 4 Zr at 3.12 to 3.34 Å and 3 In at 3.15 Å", "Zr": "3 C (1 at 2.30 and 2 at 2.31 Å), 8 Hf (2 at 3.12, 2 at 3.32 and 4 at 3.34 Å), 1 Zr at 3.15 Å and 3 In at 3.15 Å", "In1 and In2": "4 Hf at 3.15 Å, 2 Zr at 3.15 Å and 6 In at 3.29 to 3.40 Å [anticuboctahedron]", "C1 and C2": "4 Hf at 2.26 to 2.27 Å and 2 Zr at 2.30 to 2.31 Å [CHf₄Zr₂ octahedron, angles 86 to 95°]"}, "lowest_mixture_of_other_formulas": [{"formula": "Hf2InC", "space_group": "P6_3/mmc", "share_of_atoms": 0.667, "formation_energy_eV_per_atom": -0.819, "structure_is_from": "the Materials Project"}, {"formula": "Zr2InC", "space_group": "P6_3/mmc", "share_of_atoms": 0.333, "formation_energy_eV_per_atom": -0.832, "structure_is_from": "the Materials Project"}], "energy_above_that_mixture_meV_per_atom": -1}, "structure": {"cell": {"a": 9.991, "b": 5.768, "c": 15.24, "beta": 102.62}, "sites": [["Hf", "8f", 0.1104, 0.0848, 0.0814], ["Hf", "8f", 0.2236, 0.0825, 0.4186], ["Zr", "8f", 0.0545, 0.4174, 0.9158], ["In", "4e", 0, 0.9239, 0.25], ["In", "8f", 0.1703, 0.4132, 0.2503], ["C", "4c", 0.25, 0.25, 0], ["C", "8f", 0.0844, 0.2467, 0.5]], "relaxed_in": "r²SCAN", "before_relaxation": {"source": "a calculated one from the Open Quantum Materials Database", "space_group": "C2/c", "cell": {"a": 10.021, "b": 5.787, "c": 15.312, "beta": 102.6}, "sites": [["Hf", "8f", 0.1103, 0.0848, 0.0811], ["Hf", "8f", 0.2237, 0.0825, 0.4189], ["Zr", "8f", 0.0546, 0.4174, 0.9161], ["In", "4e", 0, 0.9218, 0.25], ["In", "8f", 0.1695, 0.4136, 0.2503], ["C", "4c", 0.25, 0.25, 0], ["C", "8f", 0.0847, 0.246, 0.5]]}}, "notes_on_the_results": {"notes": ["Through its 3 C, each Hf shares edges with 2 Hf and 1 Zr, and corners with 5 Hf (Hf–C–Hf 94 to 180°) and 4 Zr. Through its 3 C, Zr shares edges with 2 Hf and 1 Zr, and corners with 8 Hf and 1 Zr (Zr–C–Zr 180°). That count leaves out In.", "The formation energy is relative to hcp Hf, ω-Zr (lower in r²SCAN than its usual form), tetragonal In and graphite.", "The relaxed crystal is itself among the listed phases, one from OQMD.", "No lower state came from starting with parallel spins."]}, "run_times": {"relaxation_and_ground_state": ["The learned potential PET-MAD, first guess at the structure, which DFT may not use (24 atoms): 10 s on 4 vCPUs (AMD EPYC).", "r²SCAN single point (24 atoms, 24 k-points, spin-polarised): 25 s on 4 vCPUs (Intel Xeon).", "r²SCAN single point, 4 runs (24 atoms): from 13 s (72 k-points, light settings) to 42 s (225 k-points) on 16 vCPUs (Intel Xeon), summing to 1.7 min.", "r²SCAN relaxation (24 atoms, 98 k-points, 5 steps): 25 s on 16 vCPUs (Intel Xeon).", "r²SCAN single point with band energies (24 atoms, 120 k-points, bands at 169 k-points): 59 s on 16 vCPUs (Intel Xeon).", "r²SCAN single point with density of states (24 atoms, 50 k-points, 400-point k-mesh for the density of states): 30 s on 16 vCPUs (Intel Xeon).", "r²SCAN+SOC single point with density of states (24 atoms, 50 k-points, 400-point k-mesh for the density of states): 2.3 min on 16 vCPUs (Intel Xeon).", "Together these used 97 vCPU-minutes."]}}